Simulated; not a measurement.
{"formula": "CsMnInCl6", "space_group": "P312", "property": "magnetic ground state among collinear orders", "method": {"name": "r²SCAN+U+rVV10 (U = 1.7 eV on Mn)", "program": "dft", "known_error": "On oxides and halides with a U in our tests, it told rightly whether a magnet has a net moment or is an antiferromagnet in 158 of 184, missed measured ordered moments by 0.3 μB on average, and gave an order to 10 of 11 that really have none. Its competing phases and elements may have used any of our builds. Put on one zero, their energies agreed within 0.13 meV per atom in nine of ten, but about one magnetic run in fifty ended in another state."}, "notes": ["The moments are spins alone, and a site's is that within a sphere whose radius is about 0.4 of its atom's shortest bond.", "In our tests on five chlorides and bromides, the gap in r²SCAN with a U was up to 1.5 eV too narrow."], "caution": "Some of these results are doubtful; see the notes after them.", "values": {"magnetic_order": "ferromagnetic", "kind_of_order_is_decided_in_this_method": false, "net_moment_μB_per_formula_unit": 5.0, "magnetisation_T": 0.2, "site_moments_μB": {"Mn": 4.5}, "list_of_orders": [{"order": "spins opposed in 2/3 of the Mn–Mn pairs at 6.55 Å and all at 7.76 Å", "energy_meV_per_magnetic_atom": -0.2}, {"order": "spins opposed in 2/3 of the Mn–Mn pairs at 6.55 Å and none at 7.76 Å", "energy_meV_per_magnetic_atom": -0.2}, {"order": "spins opposed in none of the Mn–Mn pairs at 6.55 Å and all at 7.76 Å", "energy_meV_per_magnetic_atom": 0.0}, {"order": "parallel spins", "energy_meV_per_magnetic_atom": 0}]}, "structure": {"cell": {"a": 6.547, "c": 7.763}, "sites": [["Cs", "1a", 0, 0, 0], ["Mn", "1d", "1/3", "2/3", 0.5], ["In", "1f", "2/3", "1/3", 0.5], ["Cl", "6l", -0.0014, 0.3679, 0.687]], "relaxed_in": "r²SCAN+U+rVV10 (U = 1.7 eV on Mn)", "starting_structure": "a calculated one from the Alexandria database"}, "ground_state": {"method": "r²SCAN+U+rVV10", "program": "dft", "energy_above_hull_meV_per_atom": 28}, "notes_on_the_results": {"notes": ["By their coarse meshes of k-points, the list's energies can be several meV off.", "The lowest orders that were compared lie within 1 meV per magnetic atom of each other, so in this method the crystal would order only below about 10 K, if at all, unless other pairs of spins couple more strongly.", "The magnetic order is undecided, since the lowest states are too close to rank with confidence. One of them has opposed spins and no net moment, and the values are for another.", "No state is clearly lower than this one, of those found from four collinear starts. The list's distances and energies, per Mn, are from rougher runs with fewer k-points, on the structure relaxed from parallel spins. With the full k-points, and relaxed only where that promised a gain, the best other state lies 0.2 meV per Mn lower. That is so slight that parallel spins are shown by convention. The gap depends on the order: in r²SCAN+U+rVV10 and on the same k-points, another state, with opposed spins and no net moment, has a gap that is 0.10 eV wider."]}}